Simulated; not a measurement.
{"formula": "EuRuTeO6", "space_group": "P-31c", "property": "electric field gradients and quadrupole couplings", "method": {"name": "r²SCAN", "program": "dft", "known_error": "In our tests on 74 crystals, none a known magnet or with a U, 83 quadrupole couplings lay typically 10% from the measured ones, but small ones can be far off, and in four salts with nearly degenerate d orbitals Fe's Mössbauer splittings were mostly 1.6 to 3 times too large."}, "notes": ["The gradients are for atoms at rest. Vzz is the tensor's principal value of largest size. A coupling is the size of eQVzz/h, for the isotope's tabulated quadrupole moment Q (Stone, IAEA, INDC(NDS)-0833, 2021).", "Spin–orbit coupling is left out, which can move the gradients at and beside Eu and Te. In our tests it moved some heavy elements' by next to nothing, and Bi's in Bi₂Se₃ by over half.", "The remaining notes are on the crystal's structure and ground state.", "r²SCAN can make the volume of a compound of divalent Eu 5% too small. It also binds trivalent Eu too weakly, by about 0.6 eV for each Eu atom beyond its usual error, in our test against measurement.", "The magnetic orders were compared without spin–orbit coupling, which is strong on Ru, and can change which is lowest.", "r²SCAN can give a metal moments that are too large, or that the real one lacks, and can choose the wrong order."], "caution": "Some of these results are doubtful; see the notes after them.", "structure": {"cell": {"a": 5.242, "c": 10.199}, "sites": [["Eu", "2b", 0, 0, 0], ["Ru", "2c", "1/3", "2/3", 0.25], ["Te", "2d", "2/3", "1/3", 0.25], ["O", "12i", 0.0087, 0.3727, 0.6441]], "relaxed_in": "r²SCAN", "starting_structure": "a calculated one from the Open Quantum Materials Database"}, "values": {"sites": {"Eu": {"Vzz_1e21_V_per_m2": null}, "Ru": {"Vzz_1e21_V_per_m2": -12.7, "asymmetry": 0.59, "isotope": "101Ru", "quadrupole_coupling_size_MHz": 142, "highest_NQR_line_MHz": 40.1}, "Te": {"Vzz_1e21_V_per_m2": 5.86, "asymmetry": 0.34}, "O": {"Vzz_1e21_V_per_m2": -9.9, "asymmetry": 0.92, "isotope": "17O", "quadrupole_coupling_size_MHz": 6.13, "highest_NQR_line_MHz": 1.64}}}, "ground_state": {"method": "r²SCAN", "program": "dft", "energy_above_hull_meV_per_atom": 15, "magnetic_order": "ferrimagnetic"}, "notes_on_the_results": {"notes": ["In 10²¹ V/m², Vzz comes out as −5.34 (asymmetry 0.46) at Eu. That isn't given as a value, since the f shell isn't half full, and this calculation can't be relied on for which of its orbitals are filled.", "By Löwdin's projections, O's p orbital along the axis of Vzz holds 1.83 electrons, and the two across it 1.58 each on average. These counts move charge from anions to cations, so they compare only between sites with like neighbours, and to about 0.03 electron. In our tests such counts followed large changes of a gradient, but not always those of about 10%.", "At Ru and Te, a coarser mesh of k-points may change the gradient by up to a quarter, or by 0.04 × 10²¹ V/m² where it is small.", "The gradients are those of the magnetic state, whose order, uneven filling of the orbitals or slight distortion can give a site a gradient or an asymmetry that the structure's symmetry forbids. Where it makes a site's atoms differ, the largest is given. Vzz runs from −9.90 to +8.89 at O. An NQR line leaves out the hyperfine field of that order, which would split it.", "Where the asymmetry is near 1, Vzz's sign and axis say little.", "The remaining notes are on the crystal's structure and ground state.", "Its Eu has a moment of about 6 μB, which marks it as trivalent, or nearly so. The real trivalent ion has no moment in its ground state, since its orbital moment, which is left out here, cancels its spin. r²SCAN also puts its one empty majority-spin 4f level at or just above the Fermi level, which closes any real gap or makes it far too narrow.", "A distortion to a lower symmetry strains the crystal by up to 0.7% and shifts atoms by up to 0.02 Å, which is averaged out in the structure that is given.", "r²SCAN puts europium's filled 4f states too high, which often closes a gap, and then makes its magnetic order unreliable. In that functional the crystal's electrons nearly fill whole bands, so the real one may well be a semiconductor."]}, "run_times": {"this_property": ["r²SCAN single point with electric field gradients, 2 runs (18 atoms, spin-polarised): 2.4 min (360 k-points) and 3.4 min (768 k-points) on 16 vCPUs.", "r²SCAN single point (18 atoms, 360 k-points, spin-polarised): 4.9 min on 16 vCPUs (Intel Xeon).", "Together these used 2.8 vCPU-hours."]}}